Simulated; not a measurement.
{"series": "Capture at the (+1/0) level of v_Zn in wurtzite ZnO, alone and with a neighbouring defect", "what_changes": "the neighbour", "about": "These values are gathered from the members' own records, and the series may have further members that aren't given here. A pair of members is compared in the methods that have both. The methods disagree on it if two put it in opposite orders, each by more than any stated margin, and it's otherwise too close to tell if one is within that margin. Signs are counted likewise. A percentage is null where the mean size is within the margin. Agreement between methods doesn't show that they're right.", "quantities": [{"quantity": "the level above the valence band, in eV", "methods_and_checks": ["DFT, in supercells of 120 to 224 sites, with the screened hybrid HSE06, r²SCAN with 1/ε∞ of exact exchange (DD-r²SCAN), the middle-range hybrid HISS and plain r²SCAN. Each has its own band edges and its own curves, along the line between the two charges' minima. A small v is a vacancy. HSE06's levels passed their lab check, missing 55 measured ones, mostly in Si, Ge and GaN, by 0.13 eV on average (10% of the gap), while HISS's and r²SCAN's failed it. HSE06's differences within a host missed by 0.14 eV, nearly their own mean size, its only three in oxides were about 0.4 eV too shallow, and no gate oxide or silicon nitride was checked."], "members": [{"member": "v_Zn", "note": "Its own record has further notes. It's outside the gap in r²SCAN.", "DD-r²SCAN": 0.86, "HISS": 0.87, "r²SCAN": -0.18}, {"member": "v_O–v_Zn", "note": "It's outside the gap in r²SCAN.", "DD-r²SCAN": 0.96, "HISS": 0.96, "r²SCAN": -0.01}, {"member": "v_Zn–H_i", "note": "Its own record has further notes.", "DD-r²SCAN": 0.76, "HISS": 0.76}, {"member": "Li_Zn–v_Zn", "DD-r²SCAN": 0.93, "HISS": 0.95}, {"member": "N_O–v_Zn", "note": "0 is never the stable charge. Its own record has further notes.", "DD-r²SCAN": 2.38, "HISS": 2.42, "r²SCAN": 0.93}, {"member": "F_O–v_Zn", "note": "Its own record has further notes. It's outside the gap in r²SCAN.", "DD-r²SCAN": 0.89, "HISS": 0.9, "r²SCAN": -0.13}, {"member": "Mg_Zn–v_Zn", "note": "Its own record has further notes. It's outside the gap in r²SCAN.", "DD-r²SCAN": 0.86, "HISS": 0.87, "r²SCAN": -0.19}, {"member": "Al_Zn–v_Zn", "note": "Its own record has further notes. It's outside the gap in r²SCAN.", "DD-r²SCAN": 0.96, "HISS": 0.97}, {"member": "Si_Zn–v_Zn", "note": "It's outside the gap in r²SCAN.", "DD-r²SCAN": 1.05, "HISS": 1.06, "r²SCAN": -0.01}, {"member": "Cu_Zn–v_Zn", "note": "Its own record has further notes. It's outside the gap in r²SCAN.", "DD-r²SCAN": 0.9, "r²SCAN": -0.13}, {"member": "Ga_Zn–v_Zn", "note": "Its own record has further notes. It's outside the gap in r²SCAN.", "DD-r²SCAN": 0.96, "HISS": 0.97}, {"member": "Ag_Zn–v_Zn", "note": "Its own record has further notes.", "DD-r²SCAN": 0.76, "HISS": 0.76}, {"member": "In_Zn–v_Zn", "note": "Its own record has further notes. It's outside the gap in r²SCAN.", "DD-r²SCAN": 0.96, "HISS": 0.97, "r²SCAN": -0.13}, {"member": "Sn_Zn–v_Zn", "note": "It's outside the gap in r²SCAN.", "DD-r²SCAN": 1.01, "r²SCAN": -0.02}]}, {"quantity": "the mean of the two charges' relaxation energies, in eV", "methods_and_checks": ["DFT, in supercells of 120 to 224 sites, with the screened hybrid HSE06, r²SCAN with 1/ε∞ of exact exchange (DD-r²SCAN), the middle-range hybrid HISS and plain r²SCAN. Each has its own band edges and its own curves, along the line between the two charges' minima. A small v is a vacancy. These missed their lab check: 20 in HSE06, mostly in GaN, were too large by 0.17 eV on average (53% of their mean), as an offset and not a factor, though changes within a host were good to 28%."], "members": [{"member": "v_Zn", "note": "Its own record has further notes.", "DD-r²SCAN": 0.84, "HISS": 1.01}, {"member": "v_O–v_Zn", "DD-r²SCAN": 0.86, "HISS": 1.01, "r²SCAN": 0.27}, {"member": "v_Zn–H_i", "note": "Its own record has further notes. HSE06's rests on an extended curve.", "DD-r²SCAN": 0.87, "HISS": 1.04}, {"member": "Li_Zn–v_Zn", "note": "HSE06's and DD-r²SCAN's rest on an extended curve.", "DD-r²SCAN": 0.91, "HISS": 1.02}, {"member": "N_O–v_Zn", "note": "0 is never the stable charge. Its own record has further notes. HSE06's, DD-r²SCAN's, HISS's and r²SCAN's rest on an extended curve.", "DD-r²SCAN": 1.48, "HISS": 1.59, "r²SCAN": 1.11}, {"member": "F_O–v_Zn", "note": "Its own record has further notes.", "DD-r²SCAN": 0.86, "HISS": 1.01, "r²SCAN": 0.24}, {"member": "Mg_Zn–v_Zn", "note": "Its own record has further notes.", "DD-r²SCAN": 0.84, "HISS": 1.01, "r²SCAN": 0.23}, {"member": "Al_Zn–v_Zn", "note": "Its own record has further notes.", "DD-r²SCAN": 0.86, "r²SCAN": 0.24}, {"member": "Si_Zn–v_Zn", "DD-r²SCAN": 0.89, "HISS": 1.01}, {"member": "Cu_Zn–v_Zn", "note": "Its own record has further notes.", "DD-r²SCAN": 0.85, "r²SCAN": 0.23}, {"member": "Ga_Zn–v_Zn", "note": "Its own record has further notes.", "DD-r²SCAN": 0.87, "r²SCAN": 0.24}, {"member": "Ag_Zn–v_Zn", "note": "Its own record has further notes. HSE06's and DD-r²SCAN's rest on an extended curve. In DD-r²SCAN and HISS Ag_Zn–v_Zn(0) changes its electronic state on the way to the conduction band, probably as its remaining hole hops to the carrier's atom.", "DD-r²SCAN": 0.85, "HISS": 1.01}, {"member": "In_Zn–v_Zn", "note": "Its own record has further notes.", "DD-r²SCAN": 0.88, "r²SCAN": 0.23}, {"member": "Sn_Zn–v_Zn", "note": "r²SCAN's rests on an extended curve.", "DD-r²SCAN": 0.87}]}, {"quantity": "the classical barrier to capturing an electron, in eV, where the level is in the gap and the curves give one under 2.5", "methods_and_checks": ["DFT, in supercells of 120 to 224 sites, with the screened hybrid HSE06, r²SCAN with 1/ε∞ of exact exchange (DD-r²SCAN), the middle-range hybrid HISS and plain r²SCAN. Each has its own band edges and its own curves, along the line between the two charges' minima. A small v is a vacancy. These missed their lab check: half of 16 in HSE06 were 0.12 to 2.3 eV where the measured activation energy is under 0.09, so a high one doesn't show that the real capture is slow."], "members": [{"member": "v_Zn", "note": "Its own record has further notes. HSE06's is not found, as the level stops moving. HISS's rests on an extended curve. In HSE06 the carrier moves to other atoms on the way to the conduction band, and the curves follow it."}, {"member": "v_O–v_Zn"}, {"member": "v_Zn–H_i", "note": "Its own record has further notes. HSE06's is 0.8 to 1.3, by where the extension begins. DD-r²SCAN's and HISS's rest on an extended curve. In HSE06 the range of the electron's barrier includes an extension from a point at which two orbitals seem to mix, which tends to be too high."}, {"member": "Li_Zn–v_Zn", "note": "HSE06's rests on an extended curve."}, {"member": "N_O–v_Zn", "note": "0 is never the stable charge. Its own record has further notes. DD-r²SCAN's, HISS's and r²SCAN's rest on an extended curve.", "DD-r²SCAN": 0.06, "HISS": 0.06}, {"member": "F_O–v_Zn", "note": "Its own record has further notes. HSE06's is 0.6 to 1.1, by where the extension begins. DD-r²SCAN's and HISS's rest on an extended curve. In HSE06 the range of the electron's barrier includes an extension from a point at which two orbitals seem to mix, which tends to be too high."}, {"member": "Mg_Zn–v_Zn", "note": "Its own record has further notes. HSE06's is not found, as the level stops moving. DD-r²SCAN's and HISS's rest on an extended curve. In HSE06 the carrier moves to other atoms on the way to the conduction band, and the curves follow it."}, {"member": "Al_Zn–v_Zn", "note": "Its own record has further notes. HSE06's is 0.6 to 1.0, by where the extension begins. DD-r²SCAN's and HISS's rest on an extended curve. In HSE06 the range of the electron's barrier includes an extension from a point at which two orbitals seem to mix, which tends to be too high."}, {"member": "Si_Zn–v_Zn"}, {"member": "Cu_Zn–v_Zn", "note": "Its own record has further notes. HSE06's is 0.6 to 1.2, by where the extension begins. DD-r²SCAN's rests on an extended curve. In HSE06 the range of the electron's barrier includes an extension from a point at which two orbitals seem to mix, which tends to be too high."}, {"member": "Ga_Zn–v_Zn", "note": "Its own record has further notes. HSE06's is 0.5 to 1.0, by where the extension begins. DD-r²SCAN's and HISS's rest on an extended curve. In HSE06 the range of the electron's barrier includes an extension from a point at which two orbitals seem to mix, which tends to be too high."}, {"member": "Ag_Zn–v_Zn", "note": "Its own record has further notes. HSE06's is 0.6 to 1.2, by where the extension begins. HISS's rests on an extended curve. In HSE06 the range of the electron's barrier includes an extension from a point at which two orbitals seem to mix, which tends to be too high. In HISS Ag_Zn–v_Zn(0) changes its electronic state on the way to the conduction band, probably as its remaining hole hops to the carrier's atom."}, {"member": "In_Zn–v_Zn", "note": "Its own record has further notes. HSE06's is 0.5 to 1.0, by where the extension begins. DD-r²SCAN's and HISS's rest on an extended curve. In HSE06 the range of the electron's barrier includes an extension from a point at which two orbitals seem to mix, which tends to be too high."}, {"member": "Sn_Zn–v_Zn"}]}, {"quantity": "the classical barrier to capturing a hole, in eV, where the level is in the gap and the curves give one under 2.5", "methods_and_checks": ["DFT, in supercells of 120 to 224 sites, with the screened hybrid HSE06, r²SCAN with 1/ε∞ of exact exchange (DD-r²SCAN), the middle-range hybrid HISS and plain r²SCAN. Each has its own band edges and its own curves, along the line between the two charges' minima. A small v is a vacancy. These missed their lab check: half of 16 in HSE06 were 0.12 to 2.3 eV where the measured activation energy is under 0.09, so a high one doesn't show that the real capture is slow."], "members": [{"member": "v_Zn", "note": "Its own record has further notes. DD-r²SCAN's rests on an extended curve.", "DD-r²SCAN": 0.0, "HISS": 0.0}, {"member": "v_O–v_Zn", "note": "DD-r²SCAN's rests on an extended curve.", "DD-r²SCAN": 0.01, "HISS": 0.0}, {"member": "v_Zn–H_i", "note": "Its own record has further notes. HSE06's and DD-r²SCAN's rest on an extended curve.", "DD-r²SCAN": 0.0, "HISS": 0.01}, {"member": "Li_Zn–v_Zn", "note": "HSE06's and DD-r²SCAN's rest on an extended curve.", "DD-r²SCAN": 0.0, "HISS": 0.0}, {"member": "N_O–v_Zn", "note": "0 is never the stable charge. Its own record has further notes. HSE06's and DD-r²SCAN's rest on an extended curve.", "r²SCAN": 0.0}, {"member": "F_O–v_Zn", "note": "Its own record has further notes. DD-r²SCAN's rests on an extended curve.", "DD-r²SCAN": 0.0, "HISS": 0.0}, {"member": "Mg_Zn–v_Zn", "note": "Its own record has further notes. DD-r²SCAN's rests on an extended curve.", "DD-r²SCAN": 0.0, "HISS": 0.0}, {"member": "Al_Zn–v_Zn", "note": "Its own record has further notes. DD-r²SCAN's and HISS's rest on an extended curve.", "DD-r²SCAN": 0.01, "HISS": 0.0}, {"member": "Si_Zn–v_Zn", "note": "DD-r²SCAN's and HISS's rest on an extended curve.", "DD-r²SCAN": 0.03, "HISS": 0.01}, {"member": "Cu_Zn–v_Zn", "note": "Its own record has further notes. DD-r²SCAN's rests on an extended curve.", "DD-r²SCAN": 0.0}, {"member": "Ga_Zn–v_Zn", "note": "Its own record has further notes. DD-r²SCAN's and HISS's rest on an extended curve.", "DD-r²SCAN": 0.01, "HISS": 0.0}, {"member": "Ag_Zn–v_Zn", "note": "Its own record has further notes. DD-r²SCAN's rests on an extended curve.", "DD-r²SCAN": 0.0, "HISS": 0.01}, {"member": "In_Zn–v_Zn", "note": "Its own record has further notes. DD-r²SCAN's and HISS's rest on an extended curve.", "DD-r²SCAN": 0.01, "HISS": 0.0}, {"member": "Sn_Zn–v_Zn", "note": "DD-r²SCAN's rests on an extended curve.", "DD-r²SCAN": 0.01}]}]}